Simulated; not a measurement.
{"formula": "C10H15CuN3O4", "space_group": "P-1", "property": "orbital make-up of the electronic states", "method": {"name": "r²SCAN+rVV10, with Löwdin's projections of the states", "program": "our DFT code", "known_error": "In our tests on 61 crystals, our DFT code and VASP agreed within 0.05 eV on a centre and 1 point on a share nine times in ten, but another choice of orbitals often changes a share by 10 to 60% of itself, and typically moves a centre by 0.1 eV, or by 0.3 for an early metal's d and 0.7 for a metal's p."}, "notes": ["Our DFT code projects the states on free atoms' orbitals, made orthogonal by Löwdin's method, and our own script averages over energy, so counts and shares are approximate.", "A shell's centre is the mean energy of the middle 80% of its filled states, over all its element's atoms, and its marks are the means around their 10% and 90% points. Its count includes its share of the bonds, so a formally empty shell has one too.", "What a shell has below the lowest energy that is counted, as in the 2s bands of N, O and F, is left out, so its count can be short.", "Energies are from the valence-band top, and states are counted down to −12 eV. A shell may have gaps between its marks, so its centre is a mean and needn't be a level. Weight in a distant band can pull a mark far out, and the centre too.", "The shares of the highest filled and the lowest empty state are means over any states that are degenerate with them. Those within 0.3 eV can differ, since a flatter band nearby can outweigh that state.", "The rest of the states lies in shells that aren't named, such as most elements' outer s, or in no orbital, as between the atoms. Most metals' empty p shells aren't projected on, so their neighbours' counts and shares take in part of that weight.", "The remaining notes are on the crystal's structure and ground state.", "r²SCAN binds monovalent Cu in oxides too weakly against divalent Cu and the metal, by about 0.1 eV for each Cu atom in our test against measurement. So it makes Cu₂O unstable against CuO and Cu, though the real one is stable.", "Without a U, the gap in r²SCAN+rVV10 of a compound with moments on an open d shell can be several times too narrow.", "r²SCAN+rVV10 can choose the wrong magnetic order, or give one to a crystal that really has none."], "values": {"filled_shells": {"N 2p": {"electrons_per_atom": 3.6, "centre_eV": -4.38, "lower_mark_eV": -9.8, "upper_mark_eV": -0.5}, "H 1s": {"electrons_per_atom": 0.7, "centre_eV": -5.54, "lower_mark_eV": -9.6, "upper_mark_eV": -3.3}, "Cu 3d": {"electrons_per_atom": 9.2, "centre_eV": -2.18, "lower_mark_eV": -4.5, "upper_mark_eV": -0.6}, "C 2p": {"electrons_per_atom": 2.6, "centre_eV": -5.39, "lower_mark_eV": -8.4, "upper_mark_eV": -2.6}, "O 2p": {"electrons_per_atom": 4.7, "centre_eV": -4.27, "lower_mark_eV": -8.2, "upper_mark_eV": -1.4}}, "shares_within_0.3_eV_of_the_valence_band_top_percent": {"N 2p": 38, "Cu 3d": 35, "C 2p": 13, "O 2p": 6, "H 1s": 3, "the rest": 5}, "shares_within_0.3_eV_of_the_conduction_band_bottom_percent": {"Cu 3d": 61, "O 2p": 29, "C 2p": 4, "H 1s": 1, "the rest": 5}, "shares_of_the_highest_filled_state_percent": {"Cu 3d": 57, "N 2p": 22, "O 2p": 9, "C 2p": 4, "H 1s": 2, "the rest": 7}, "shares_of_the_lowest_empty_state_percent": {"Cu 3d": 62, "O 2p": 29, "C 2p": 3, "H 1s": 1, "the rest": 5}}, "structure": {"cell": {"a": 7.518, "b": 8.275, "c": 9.846, "alpha": 98.32, "beta": 94.02, "gamma": 101.9}, "sites": [["N", "2i", 0.112, 0.201, 0.109], ["N", "2i", 0.3108, 0.2312, 0.3051], ["N", "2i", 0.3961, 0.3729, 0.115], ["H", "2i", 0.0191, 0.1346, 0.1617], ["H", "2i", 0.0372, 0.5276, 0.2254], ["H", "2i", 0.0992, 0.3974, 0.0014], ["H", "2i", 0.0813, 0.2032, 0.8947], ["H", "2i", 0.0961, 0.4756, 0.388], ["H", "2i", 0.2242, 0.7158, 0.0959], ["H", "2i", 0.224, 0.9059, 0.0354], ["H", "2i", 0.2075, 0.7198, 0.9162], ["H", "2i", 0.2658, 0.5941, 0.2997], ["H", "2i", 0.2703, 0.516, 0.6206], ["H", "2i", 0.3537, 0.4666, 0.8633], ["H", "2i", 0.4108, 0.9519, 0.8456], ["H", "2i", 0.4154, 0.1682, 0.8748], ["H", "2i", 0.4476, 0.9109, 0.2478], ["H", "2i", 0.498, 0.2739, 0.475], ["Cu", "2i", 0.11, 0.0825, 0.4264], ["C", "2i", 0.0402, 0.2631, -0.0094], ["C", "2i", 0.08, 0.7324, 0.389], ["C", "2i", 0.1241, 0.5719, 0.3231], ["C", "2i", 0.1663, 0.7714, 0.0146], ["C", "2i", 0.2774, 0.2698, 0.1774], ["C", "2i", 0.267, 0.0389, 0.6855], ["C", "2i", 0.3987, 0.58, 0.6796], ["C", "2i", 0.4225, 0.0624, 0.7958], ["C", "2i", 0.473, 0.3064, 0.3735], ["C", "2i", 0.4455, 0.552, 0.8118], ["O", "2i", 0.0349, 0.2781, 0.5229], ["O", "2i", 0.111, 0.9591, 0.7072], ["O", "2i", 0.1581, 0.8655, 0.35], ["O", "2i", 0.3002, 0.1026, 0.5789]], "relaxed_in": "r²SCAN+rVV10", "starting_structure": "a measured one from the Crystallography Open Database"}, "ground_state": {"method": "r²SCAN+rVV10", "program": "our DFT code", "energy_above_hull_meV_per_atom": 162, "magnetic_order": "antiferromagnetic"}, "notes_on_the_results": {"notes": ["The remaining notes are on the crystal's structure and ground state.", "Its volume ends 10% smaller than in the measured structure from which it began. The calculation leaves out thermal and zero-point expansion."]}, "run_times": {"this_property": ["Our DFT code, r²SCAN+rVV10 single point with density of states (66 atoms, 48 k-points, 336-point k-mesh for the density of states, spin-polarised): 25 min on 16 vCPUs (Intel Xeon)."]}}